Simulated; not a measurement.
{"formula": "Ba3Sr3As4P2", "space_group": "P-62m", "property": "relaxed structure and formation energy", "method": {"name": "r²SCAN+rVV10", "program": "dft", "known_error": "On compounds with a large volume per atom in our tests, it missed measured formation enthalpies by 0.06 eV per atom and volumes by 1.7% on average. Its competing phases and elements may have used one too. Put on one zero, their energies agreed within 0.13 meV per atom in nine of ten, but about one magnetic run in fifty ended in another state."}, "notes": ["A learned potential took the relaxation's first steps, and DFT finished it. No distortion of lower symmetry was looked for, except any that an order of spins or orbitals brings, so the crystal may be unstable against one.", "The hull is built from a list of measured and predicted phases of these elements, in the same method. Most of those were relaxed by a learned potential and then loosely by DFT, which in a few left the potential's cell as it was.", "Our list of phases has no other structure of this formula, so none was compared."], "caution": "Some of these results are doubtful; see the notes after them.", "structure": {"cell": {"a": 8.37, "c": 6.387}, "sites": [["Ba", "3f", 0.3568, 0, 0], ["Sr", "3g", 0.6979, 0, 0.5], ["As", "4h", "1/3", "2/3", 0.3048], ["P", "2e", 0, 0, 0.1809]], "relaxed_in": "r²SCAN+rVV10", "before_relaxation": {"source": "a calculated one from the Open Quantum Materials Database", "space_group": "P-62m", "cell": {"a": 8.458, "c": 6.419}, "sites": [["Ba", "3f", 0.3547, 0, 0], ["Sr", "3g", 0.6971, 0, 0.5], ["As", "4h", "1/3", "2/3", 0.3033], ["P", "2e", 0, 0, 0.1811]]}}, "values": {"formation_energy_eV_per_atom": -1.276, "energy_above_hull_meV_per_atom": 19, "cohesive_energy_eV_per_atom": 3.93, "band_gap_eV": 0.58, "gap_is_direct": false, "least_direct_gap_eV": 0.9, "density_g_per_cm3": 4.44, "volume_Å3_per_atom": 32.29, "magnetic_order": "none", "dimensions_of_bonding": 3, "is_polar": false, "nearest_neighbours_Å": {"P–P": 2.31, "As–As": 2.49, "Sr–As": 3.18, "Ba–P": 3.2}, "neighbours": {"Ba": "2 P at 3.20 Å and 4 As at 3.33 Å", "Sr": "4 As at 3.18 Å and 2 P at 3.25 Å", "As": "1 As at 2.49 Å, 3 Sr at 3.18 Å and 3 Ba at 3.33 Å", "P": "1 P at 2.31 Å, 3 Ba at 3.20 Å and 3 Sr at 3.25 Å"}, "lowest_mixture_of_other_formulas": [{"formula": "Ba2Sr3As4", "space_group": "P2_1/c", "share_of_atoms": 0.45, "formation_energy_eV_per_atom": -1.375, "structure_is_by_analogy": true}, {"formula": "Ba3P4", "space_group": "Fdd2", "share_of_atoms": 0.292, "formation_energy_eV_per_atom": -1.186, "structure_is_from": "the Materials Project"}, {"formula": "SrAs", "space_group": "P-62m", "share_of_atoms": 0.2, "formation_energy_eV_per_atom": -1.297, "structure_is_from": "the Materials Project"}, {"formula": "Ba3As4", "space_group": "Fdd2", "share_of_atoms": 0.058, "formation_energy_eV_per_atom": -1.213, "structure_is_by_analogy": true}], "energy_above_that_mixture_meV_per_atom": 19}, "notes_on_the_results": {"notes": ["With a gap as narrow as this crystal's, r²SCAN+rVV10 can put the wrong valley lowest, as it does in Ge.", "Through its 4 As and 2 P, Ba shares edges with 6 Ba and 6 Sr, and corners with 6 Sr. Through its 4 As and 2 P, Sr shares edges with 6 Ba and 6 Sr, and corners with 6 Ba.", "The formation energy is relative to bcc Ba, fcc Sr (ferromagnetic in r²SCAN+rVV10, unlike the real metal; the moments lower that metal by about 8 meV per Sr atom), grey As and black P (measured enthalpies usually start from red P or else from white P, which lies higher).", "No moments survive from a start with parallel spins.", "The band gap is indirect, from Γ to A. The least direct gap lies at A.", "At its size, the gap in r²SCAN+rVV10 is typically 20 to 40% too narrow, by our tests, and can be under half the real one."]}, "run_times": {"relaxation_and_ground_state": ["The learned potential PET-MAD, first guess at the structure, which DFT may not use (12 atoms): 10 s on 4 vCPUs (Intel Xeon).", "r²SCAN+rVV10 single point, 2 runs (12 atoms): 22 s (150 k-points) and 26 s (36 k-points, spin-polarised) on 4 vCPUs (AMD EPYC).", "r²SCAN+rVV10 relaxation (12 atoms, 80 k-points, 6 steps): 14 s on 16 vCPUs (AMD EPYC).", "r²SCAN+rVV10 single point with band energies (12 atoms, 80 k-points, bands at 64 k-points): 18 s on 16 vCPUs (AMD EPYC).", "r²SCAN+rVV10 single point with band energies, 2 runs (12 atoms, 80 k-points): 17 s (bands at 6 k-points) and 22 s (bands at 13 k-points) on 4 vCPUs (AMD EPYC).", "Together these used 15 vCPU-minutes."]}}